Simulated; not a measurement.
{"formula": "BaMo3Te3", "space_group": "P6_3/m", "property": "relaxed structure and formation energy", "method": {"name": "r²SCAN+rVV10", "program": "dft", "known_error": "On compounds with a large volume per atom in our tests, it missed measured formation enthalpies by 0.06 eV per atom and volumes by 1.7% on average. Its competing phases and elements may have used any of our builds. Put on one zero, their energies agreed within 0.13 meV per atom in nine of ten, but about one magnetic run in fifty ended in another state."}, "notes": ["A learned potential took the relaxation's first steps, and DFT finished it. No distortion of lower symmetry was looked for, except any that an order of spins or orbitals brings, so the crystal may be unstable against one.", "The values with spin–orbit coupling rest on a further run, with no atom moved. All the others leave it out.", "The hull is built from a list of measured and predicted phases of these elements, in the same method. Most of those were relaxed by a learned potential and then loosely by DFT, which in a few left the potential's cell as it was.", "In our tests the cohesive energies of 22 transition metals missed by 0.4 eV per atom on average, and a compound carries its elements' errors in proportion.", "The states at the Fermi level are averaged over about 0.1 eV.", "The formation energy is relative to bcc Ba, bcc Mo and trigonal Te.", "Our list of phases has no other structure of this formula, so none was compared."], "structure": {"cell": {"a": 9.567, "c": 4.581}, "sites": [["Ba", "2c", "1/3", "2/3", 0.25], ["Mo", "6h", 0.032, 0.1728, 0.25], ["Te", "6h", 0.374, 0.3077, 0.25]], "relaxed_in": "r²SCAN+rVV10", "before_relaxation": {"source": "a calculated one from the Open Quantum Materials Database", "space_group": "P6_3/m", "cell": {"a": 9.592, "c": 4.614}, "sites": [["Ba", "2c", "1/3", "2/3", 0.25], ["Mo", "6h", 0.0321, 0.1744, 0.25], ["Te", "6h", 0.3734, 0.308, 0.25]]}}, "values": {"formation_energy_eV_per_atom": -0.728, "energy_above_hull_meV_per_atom": 52, "cohesive_energy_eV_per_atom": 4.69, "band_gap_eV": 0.0, "states_at_fermi_level_per_eV_per_atom": 0.42, "unenhanced_sommerfeld_coefficient_mJ_per_K2_per_mol_of_atoms": 0.98, "density_g_per_cm3": 7.39, "volume_Å3_per_atom": 25.94, "magnetic_order": "none", "formation_energy_with_spin_orbit_eV_per_atom": -0.719, "band_gap_with_spin_orbit_eV": 0.0, "states_at_fermi_level_with_spin_orbit_per_eV_per_atom": 0.42, "dimensions_of_bonding": 3, "is_polar": false, "nearest_neighbours_Å": {"Mo–Mo": 2.64, "Mo–Te": 2.85, "Ba–Te": 3.53}, "neighbours": {"Ba": "9 Te (6 at 3.53 and 3 at 3.64 Å)", "Mo": "6 Mo (2 at 2.64 and 4 at 2.75 Å) and 4 Te (1 at 2.85, 1 at 2.88 and 2 at 2.90 Å)", "Te": "4 Mo (1 at 2.85, 1 at 2.88 and 2 at 2.90 Å) and 3 Ba (2 at 3.53 and 1 at 3.64 Å)"}, "lowest_mixture_of_other_formulas": [{"formula": "BaMo6Te6", "space_group": "P-6", "share_of_atoms": 0.743, "formation_energy_eV_per_atom": -0.562, "structure_is_from": "the Materials Project"}, {"formula": "BaTe", "space_group": "Fm-3m", "share_of_atoms": 0.171, "formation_energy_eV_per_atom": -2.114, "structure_is_from": "the Materials Project"}, {"formula": "Mo", "share_of_atoms": 0.086}], "energy_above_that_mixture_meV_per_atom": 52}, "notes_on_the_results": {"notes": ["Through its 9 Te, Ba shares faces with 2 Ba and 3 Mo, edges with 6 Ba and 6 Mo, and corners with 15 Mo. Through its 4 Te, Mo shares a face with 1 Ba, edges with 2 Ba and 4 Mo, and corners with 5 Ba and 4 Mo (Mo–Te–Mo 55 to 104°).", "No lower state came from starting with parallel spins. The first, coarse run had moments, which died in the relaxation."]}, "run_times": {"relaxation_and_ground_state": ["r²SCAN+rVV10 single point, 2 runs (14 atoms): 14 s (128 k-points, light settings) and 18 s (45 k-points, spin-polarised) on 4 vCPUs (AMD EPYC).", "r²SCAN+rVV10 single point, 3 runs (14 atoms): from 8 s (297 k-points) to 11 s (128 k-points, spin-polarised, light settings) on 16 vCPUs (AMD EPYC), summing to 28 s.", "r²SCAN+rVV10 relaxation, 2 runs (14 atoms, 128 k-points, spin-polarised, 5 steps): 22 to 35 s each on 16 vCPUs (AMD EPYC).", "r²SCAN+rVV10 single point with band energies (14 atoms, 144 k-points, bands at 100 k-points): 19 s on 16 vCPUs (AMD EPYC).", "r²SCAN+rVV10 single point with density of states (14 atoms, 63 k-points, 504-point k-mesh for the density of states): 11 s on 16 vCPUs (AMD EPYC).", "r²SCAN+rVV10+SOC single point with density of states (14 atoms, 63 k-points, 504-point k-mesh for the density of states): 38 s on 16 vCPUs (AMD EPYC).", "Together these used 43 vCPU-minutes."]}}